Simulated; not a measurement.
{"formula": "YAl3(BO3)4", "space_group": "R32", "property": "large polarons", "method": {"name": "r²SCAN, by Fröhlich's model and Feynman's solution of it, from the band masses, the Born charges and the vibrations at Γ", "program": "dft", "known_error": "In our tests on six simple semiconductors and halides, the electrons' coupling lay within 20% of the value that follows from measurements in five (listed by Devreese, arXiv:cond-mat/0004497) and was half of it in CuCl (whose measured phonon we took from memory), and holes, edges of d or f bands and compounds of Pb, Bi or Po weren't tested."}, "notes": ["Masses are in electron masses, at the polar phonons' energy from each band edge, and α is the Fröhlich coupling. The model leaves out short-range forces, which can trap a carrier whatever its α.", "Here k is in the reciprocal vectors of the cell that is given.", "The remaining notes are on the crystal's structure and ground state.", "The gap in r²SCAN is typically 20 to 30% too narrow, by our tests."], "values": {"electron_frohlich_coupling": 6.62, "electron_polaron_binding_meV": null, "electron_polaron_mass_m_e": null, "hole_frohlich_coupling": null, "hole_polaron_binding_meV": null, "hole_polaron_mass_m_e": null, "mean_longitudinal_polar_phonon_meV": 73}, "structure": {"cell": {"a": 9.286, "c": 7.224}, "sites": [["Y", "3a", 0, 0, 0], ["Al", "9d", 0.4441, 0, 0], ["B", "3b", 0, 0, 0.5], ["B", "9e", 0.557, 0, 0.5], ["O", "9e", 0.1488, 0, 0.5], ["O", "9e", 0.4087, 0, 0.5], ["O", "18f", 0.0332, 0.816, 0.1881]], "relaxed_in": "r²SCAN", "starting_structure": "a calculated one from the Materials Project"}, "ground_state": {"method": "r²SCAN", "program": "dft", "energy_above_hull_meV_per_atom": 0, "magnetic_order": "none"}, "notes_on_the_results": {"notes": ["ε∞ is 3.08 and ε₀ is 10.2, and 1/ε∞ − 1/ε₀, as a mean over directions, is 0.227. The longitudinal polar modes that screen most lie between 17 and 180 meV. One mean stands for them only roughly.", "Electrons, at a point near k = (0.04, 0, 0.56): the conductivity mass is 3.3, and α uses ⟨√m⟩² = 4.2. Summed over the polar modes, α is 6.62, and with a mean phonon of 75 meV the length √(ħ/2mω) is 3.5 Å. The polaron is bound by 569 meV, and its mass is 230. With the band's anisotropy, the coupling is taken to add to the polaron's mass as α = 9.16 would in a round band. By direction and band, the masses run from about 1.4 to 9.3 or more, so one mass stands for them only roughly. The polaron's binding and mass count as no value, since so strongly coupled a carrier may well trap itself and hop, which a large polaron's model doesn't describe.", "Holes, at the zone-boundary point k = (0, 1, 0.5): the conductivity mass is 17, and α uses ⟨√m⟩² = 20. Summed over the polar modes, α is 15.19, and with a mean phonon of 73 meV the length √(ħ/2mω) is 1.6 Å. The polaron is bound by 1980 meV, and its mass is 16000. The polaron's binding and mass are unsure, since so strongly coupled a carrier may well trap itself and hop, which a large polaron's model doesn't describe. None of these numbers for the holes counts as a value, since in r²SCAN another valley, or a flat stretch of the band, lies within 0.05 eV of their edge, and the model leaves that out."]}, "run_times": {"this_property": ["r²SCAN DFPT Γ-point phonons, permittivity and Born charges with their ground state (20 atoms, 4×4×4 k-mesh): 3.8 min on 16 vCPUs (AMD EPYC).", "r²SCAN single point with band energies, 2 runs (20 atoms, 4×4×4 k-mesh): 11 s (bands at 204 k-points) and 12 s (bands at 56 k-points) on 16 vCPUs.", "r²SCAN single point with band energies, 3 runs (20 atoms, 4×4×4 k-mesh): from 8 s (bands at 1 k-point) to 9 s (bands at 25 k-points) on 4 vCPUs (Intel Xeon), summing to 25 s.", "Together these used 69 vCPU-minutes."]}}